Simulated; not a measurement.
{"formula": "Sr3InRhO6", "space_group": "R-3c", "property": "refractive index and optical absorption", "method": {"name": "r²SCAN by independent particles, moved to HSE06's gap, without excitons, local fields, phonons or spin–orbit coupling", "program": "dft", "known_error": "In our tests on 54 crystals with direct gaps over 1.2 eV, it missed the refractive index measured below the gap by 3% on average, while Abbe numbers were about a quarter too high, and absorption near the edge was often only half the measured."}, "notes": ["If this gap lies between the filled and the empty d levels of Rh, excitations within that shell can absorb light far below it.", "The onsets share the error of HSE06's gap. In our tests on 13 compounds of Ru, Rh or Os without moments, to which it gave under 2.3 eV, HSE06's gap was always wider than the measured one, by 0.35 eV on average.", "The remaining notes are on the crystal's structure and ground state.", "The gap of an oxide of Zn, Cd, In or tetravalent Sn in r²SCAN is often half the real one."], "structure": {"cell": {"a": 9.632, "c": 11.426}, "sites": [["Sr", "18e", 0.3692, 0, 0.25], ["In", "6a", 0, 0, 0.25], ["Rh", "6b", 0, 0, 0], ["O", "36f", 0.0206, 0.1748, 0.385]], "relaxed_in": "r²SCAN", "starting_structure": "a calculated one from the Materials Project"}, "values": {"refractive_index_at_long_wavelengths": 2.07, "electronic_permittivity": 4.3, "refractive_index_at_589_nm": 2.13, "refractive_index_at_589_nm_by_polarisation": {"across c": 2.08, "along c": 2.23}, "birefringence_at_long_wavelengths": 0.137, "birefringence_at_589_nm": 0.158, "abbe_number": 26, "onset_of_direct_absorption_at_1_per_μm_eV": 3.96, "onset_above_band_gap_eV": 0.64, "onset_of_direct_absorption_at_10_per_μm_eV": 4.28, "direct_absorption_at_589_nm_per_μm": 0, "efficiency_of_an_ideal_solar_cell_0.5_μm_thick_by_direct_absorption_percent": 0.1}, "ground_state": {"method": "r²SCAN", "program": "dft", "energy_above_hull_meV_per_atom": 0, "magnetic_order": "none"}, "notes_on_the_results": {"notes": ["Every transition is moved up by 1.17 eV, which makes the least direct gap 3.44 eV, as in HSE06. The band gap in HSE06 is 3.31 eV, and without phonons nothing is absorbed between the two.", "The transition across r²SCAN's least direct gap, at Γ, is forbidden or nearly so: its Kane energy 2|p|²/m is under 0.01 eV. The first transition at that point whose mean Kane energy is 1 eV or more lies 1.51 eV higher.", "Direct absorption that is under 1 per μm, but can still matter in a thick piece, begins at the least direct gap of 3.44 eV.", "The polarisations' onsets lie close together: their spread, from where one reaches 1 per μm to where all do, is 0.03 eV.", "Up to 10 eV, the mean ε₂, smoothed, has peaks of 1.2 at 4.4 eV, 2.1 at 5.2 eV, 6.2 at 5.9 eV and 5.9 at 7.4 eV."]}, "run_times": {"this_property": ["HSE06 single point (22 atoms, 32 k-points): 62 s on 16 vCPUs (Intel Xeon).", "r²SCAN single point with independent-particle optics, 2 runs (22 atoms, 54 k-points): 15 s (1 k-point for the optics, 72 empty bands) and 18 min (106 empty bands) on 4 vCPUs.", "Together these used 89 vCPU-minutes."]}}